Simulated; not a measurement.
{"formula": "CaYSe2F", "space_group": "P4/nmm", "property": "band gap", "method": {"name": "HSE06, without phonons or spin–orbit coupling, but for the values that name the coupling", "program": "dft", "known_error": "In our tests on 27 semiconductors to which it gave under 1 eV, HSE06 missed the measured gap by 0.2 eV on average."}, "notes": ["The change that spin–orbit coupling makes to the gap is from HSE06 made self-consistent with it."], "structure": {"origin_choice": 2, "cell": {"a": 4.003, "c": 14.216}, "sites": [["Ca", "2c", 0.25, 0.25, 0.0887], ["Y", "2c", 0.25, 0.25, 0.6292], ["Se", "2c", 0.25, 0.25, 0.4093], ["Se", "2c", 0.25, 0.25, 0.8124], ["F", "2a", 0.75, 0.25, 0]], "relaxed_in": "r²SCAN", "starting_structure": "a calculated one from the Alexandria database"}, "values": {"band_gap_eV": 0.48, "gap_type": "indirect", "valence_top_at": "R", "conduction_bottom_at": "Γ", "least_direct_gap_eV": 0.64, "least_direct_gap_at": "Γ", "band_gap_with_spin_orbit_eV": 0.48, "least_direct_gap_with_spin_orbit_eV": 0.52}, "ground_state": {"method": "r²SCAN", "program": "dft", "energy_above_hull_meV_per_atom": 108, "band_gap_eV": 0.14, "magnetic_order": "none"}, "run_times": {"this_property": ["HSE06 single point with band energies, 8 runs (10 atoms): from 18 s (50 k-points, bands at 3 k-points) to 37 s (98 k-points, bands at 9 k-points) on 16 vCPUs (AMD EPYC), summing to 3.5 min.", "r²SCAN+SOC single point with band energies (10 atoms, 50 k-points, with a search for the band edges over many further k-points): 13 s on 16 vCPUs (AMD EPYC).", "HSE06+SOC single point with band energies, 2 runs (10 atoms, 50 k-points): 68 s (bands at 2 k-points) and 74 s (bands at 3 k-points) on 32 vCPUs (AMD EPYC).", "Together these used 2.3 vCPU-hours."]}}